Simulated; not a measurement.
{"formula": "MgGaBi", "space_group": "Pnma", "property": "relaxed structure and formation energy", "method": {"name": "r²SCAN+rVV10", "program": "dft"}, "notes": ["The values with spin–orbit coupling rest on a further run, with no atom moved. All the others leave it out. In our tests on four compounds of Pb, formation energies lay 0.12 eV per atom below measured enthalpies on average without the coupling, and 0.03 below with it.", "The hull is built from a list of measured and predicted phases of these elements, in the same method. Most of those were relaxed by a learned potential and then loosely by DFT, which in a few left the potential's cell as it was.", "Without spin–orbit coupling, which lowers free atoms of Tl, Pb, Bi and Po, the cohesive energy is too high.", "The states at the Fermi level are averaged over about 0.1 eV.", "The formation energy is relative to hcp Mg, α-Ga and rhombohedral Bi.", "Our list of phases has no other structure of this formula, so none was compared."], "structure": {"cell": {"a": 7.76, "b": 4.826, "c": 8.148}, "sites": [["Mg", "4c", 0.12, 0.25, 0.0671], ["Ga", "4c", 0.0071, 0.25, 0.7056], ["Bi", "4c", 0.2282, 0.25, 0.4118]], "relaxed_in": "r²SCAN+rVV10", "before_relaxation": {"source": "a calculated one from the Alexandria database", "space_group": "Pnma", "cell": {"a": 7.596, "b": 4.945, "c": 8.464}, "sites": [["Mg", "4c", 0.1329, 0.25, 0.0692], ["Ga", "4c", 0.0129, 0.25, 0.7116], ["Bi", "4c", 0.2317, 0.25, 0.4098]]}}, "values": {"formation_energy_eV_per_atom": -0.032, "energy_above_hull_meV_per_atom": 140, "cohesive_energy_eV_per_atom": 2.5, "band_gap_eV": 0.0, "states_at_fermi_level_per_eV_per_atom": 0.17, "unenhanced_sommerfeld_coefficient_mJ_per_K2_per_mol_of_atoms": 0.39, "density_g_per_cm3": 6.6, "volume_Å3_per_atom": 25.43, "magnetic_order": "none", "formation_energy_with_spin_orbit_eV_per_atom": -0.009, "band_gap_with_spin_orbit_eV": 0.0, "states_at_fermi_level_with_spin_orbit_per_eV_per_atom": 0.16, "dimensions_of_bonding": 3, "is_polar": false, "nearest_neighbours_Å": {"Mg–Bi": 2.93, "Ga–Bi": 2.95}, "neighbours": {"Mg": "4 Bi (1 at 2.93, 2 at 2.97 and 1 at 3.05 Å), 3 Ga (1 at 3.07 and 2 at 3.20 Å) and 2 Mg at 3.24 Å", "Ga": "5 Bi (1 at 2.95, 2 at 3.17 and 2 at 3.59 Å) and 3 Mg (1 at 3.07 and 2 at 3.20 Å)", "Bi": "4 Mg (1 at 2.93, 2 at 2.97 and 1 at 3.05 Å) and 5 Ga (1 at 2.95, 2 at 3.17 and 2 at 3.59 Å)"}, "shortest_distances_of_other_pairs_Å": {"Ga–Ga": 3.95}, "lowest_mixture_of_other_formulas": [{"formula": "Mg3Bi2", "space_group": "P-3m1", "share_of_atoms": 0.556, "formation_energy_eV_per_atom": -0.31, "structure_is_from": "the Materials Project"}, {"formula": "Ga", "share_of_atoms": 0.333}, {"formula": "Bi", "share_of_atoms": 0.111}], "energy_above_that_mixture_meV_per_atom": 140}, "notes_on_the_results": {"notes": ["DFT reaches this structure both by itself and after a learned potential has taken the relaxation's first steps. No distortion of lower symmetry was looked for, except any that an order of spins or orbitals brings, so the crystal may be unstable against one.", "No moments survive from a start with parallel spins.", "Its electrons could fill whole bands, but these overlap the next by at least 0.85 eV."], "on_the_method": {"known_error": "On compounds with a large volume per atom in our tests, it missed measured formation enthalpies by 0.06 eV per atom and volumes by 1.7% on average. Its competing phases and elements may have used any of our builds. Put on one zero, their energies agreed within 0.13 meV per atom in nine of ten, but about one magnetic run in fifty ended in another state."}}, "run_times": {"relaxation_and_ground_state": ["The learned potential PET-MAD, first guess at the structure, which DFT may not use (12 atoms): 17 s on 4 vCPUs (AMD EPYC).", "r²SCAN+rVV10 single point, 3 runs (12 atoms): from 20 s (45 k-points, spin-polarised) to 21 s (120 k-points, light settings) on 4 vCPUs (Intel Xeon), summing to 62 s.", "r²SCAN+rVV10 single point, 2 runs (12 atoms): 8 s (120 k-points, spin-polarised, light settings) and 19 s (300 k-points) on 16 vCPUs.", "r²SCAN+rVV10 relaxation, 2 runs (12 atoms): 5 s (48 k-points, 5 steps) and 15 s (128 k-points, 7 steps) on 16 vCPUs (AMD EPYC).", "r²SCAN+rVV10 single point with band energies (12 atoms, 160 k-points, bands at 160 k-points): 13 s on 16 vCPUs (AMD EPYC).", "r²SCAN+rVV10 single point with density of states (12 atoms, 72 k-points, 576-point k-mesh for the density of states): 9 s on 16 vCPUs (AMD EPYC).", "r²SCAN+rVV10+SOC single point with density of states (12 atoms, 72 k-points, 576-point k-mesh for the density of states): 30 s on 16 vCPUs (AMD EPYC).", "Together these used 32 vCPU-minutes."]}}